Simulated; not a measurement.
{"formula": "Cd0.486Mg0.514Te", "space_group": "F-43m", "property": "random alloy", "of": {"alloy": "Cd1-xMgxTe", "x": 0.514}, "method": {"name": "r²SCAN+rVV10 on a special quasirandom cell of 70 atoms, at 0 K and without the entropy of mixing; the gap is HSE06's without spin–orbit coupling, self-consistent on one k-point, plus what a dense mesh adds in the end members, and with degenerate band edges averaged", "program": "The DFT code, and icet 4.0 for the arrangement", "known_error": "In our tests on 14 alloys of tetrahedral semiconductors, the gap (with spin–orbit coupling, where that was calculated) was on average 0.2 eV narrower than the measured one (mostly at low temperature); outside the nitrides the bowing was on average 0.1 eV off, and usually too small; and six alloys' interaction parameters lay on average 0.03 eV from those fitted to phase diagrams, usually above."}, "notes": ["The gap with spin–orbit coupling is HSE06's, less the 0.26 eV that the coupling takes from the end members' gaps in r²SCAN+rVV10, in proportion.", "The distances are means over each shared site's 4 nearest atoms.", "The formation energy is relative to hcp Cd, hcp Mg and trigonal Te."], "values": {"band_gap_eV": 2.4, "band_gap_with_spin_orbit_eV": 2.14, "gap_type": "direct", "valence_top_at": "Γ", "conduction_bottom_at": "Γ", "bowing_at_this_x_eV": 0.29, "end_members_gaps_in_this_structure_eV": {"CdTe": 1.57, "MgTe": 3.33}, "mixing_energy_meV_per_atom": 2.1, "interaction_parameter_eV_per_shared_site": 0.017, "formation_energy_eV_per_atom": -0.778, "density_g_per_cm3": 4.76, "volume_Å3_per_atom": 33.96, "volume_above_vegards_law_percent": -0.1, "mean_nearest_neighbour_distances_Å": {"Cd–Te": 2.82, "Mg–Te": 2.79}}, "structure": {"cell": {"a": 6.477}, "sites": [[{"Cd": 0.486, "Mg": 0.514}, "4a", 0, 0, 0], ["Te", "4c", 0.25, 0.25, 0.25]], "relaxed_in": "r²SCAN+rVV10", "starting_structure": "one between the relaxed CdTe and MgTe, both begun in the structure of CdTe, which is a measured one from the Crystallography Open Database"}, "ground_state": {"method": "r²SCAN+rVV10", "program": "dft", "energy_above_hull_meV_per_atom": 2}, "notes_on_the_results": {"notes": ["The structure is the supercell's average, in CdTe's symmetry, and the atoms lie up to 0.06 Å from its sites. A learned potential took the relaxation's first steps, and DFT finished it."]}, "run_times": {"this_property": ["r²SCAN+rVV10 single point, 7 runs (2 atoms): from 3 s (5×5×5 k-mesh) to 12 s (280 k-points) on 4 vCPUs, summing to 43 s.", "r²SCAN+rVV10 relaxation, 2 runs (2 atoms, 5×5×5 k-mesh): 5 s (5 steps) and 6 s (4 steps) on 4 vCPUs.", "r²SCAN+rVV10 relaxation (70 atoms, 2×2×2 k-mesh, 4 steps): 1.8 min on 16 vCPUs (AMD EPYC).", "r²SCAN+rVV10 single point with band energies, 6 runs (2 atoms): from 2 s (5×5×5 k-mesh, bands at 2 k-points) to 7 s (35 k-points, bands at 2 k-points) on 4 vCPUs, summing to 29 s.", "r²SCAN+rVV10 single point with band energies (70 atoms, 1 k-point, bands at 1 k-point): 20 s on 16 vCPUs (AMD EPYC).", "r²SCAN+rVV10+SOC single point with band energies, 4 runs (2 atoms): from 4 s (5×5×5 k-mesh, with a search for the band edges over many further k-points) to 10 s (35 k-points, bands at 2 k-points) on 4 vCPUs, summing to 29 s.", "The learned potential PET-MAD, first guess at the structure, which DFT may not use (2 atoms): 10 s on 4 vCPUs (AMD EPYC).", "The learned potential PET-MAD, relaxations of the shaken end members, with the choice of their supercell (70 atoms): 47 s on 4 vCPUs (AMD EPYC).", "HSE06 single point with band energies, 4 runs (2 atoms, bands at 2 k-points): from 7 s (4×4×4 k-mesh) to 13 s (6×6×6 k-mesh) on 16 vCPUs (AMD EPYC), summing to 39 s.", "icet and the learned potential PET-MAD, search for a special quasirandom structure, and its relaxation to start DFT from (70 atoms): 23 s on 4 vCPUs (Intel Xeon).", "HSE06 single point with unfolded bands (70 atoms, 1 k-point, bands at 1 k-point): 11 min on 32 vCPUs (AMD EPYC).", "Together these used 6.8 vCPU-hours.", "Of these, the runs added for a random alloy's supercell (methods run: r²SCAN+rVV10, a learned potential, HSE06, r²SCAN+rVV10+SOC) used 6.8 vCPU-hours.", "A calculation may also rest on runs that weren't added for it.", "Its runs, timed or not, include those on its pure end members."]}}